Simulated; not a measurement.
{"material": "amorphous SiO₂/largely crystalline HfO₂ with an oxide layer of Hg", "family": "dipole layers between amorphous silica and largely crystalline hafnia", "design": {"dopant": "Hg", "codopant": null, "share": 50}, "added_cations_1e14_per_cm2": {"Hg": 7.26}, "method": "Learned potentials made this structure. NEP89 quenched the two films, and PET-MAD relaxed them, and then, with every mass set to 25 u, melted the middle of the stack at 5000 K, held it at 3200 K for 4.5 ps, cooled it to 1400 K in 9 ps and then to 100 K, and relaxed it. r²SCAN at 500 eV (PAW, Γ point, dipole correction) then relaxed it for up to 12 steps, towards 0.12 eV/Å. Atoms tagged 0 stayed where the potentials put them, and those tagged 2 moved as one body. The undoped stacks' and crystalline oxides' values were calculated beforehand in the DFT code, with the same PAW files. A threshold shift is the vacuum step of a blank, which is the same stack with a layer of HfO₂, less this stack's.", "check_against_measurements": "This method missed its check: for six elements, differences between mean shifts were 0.32 V off, where 0.25 was allowed and predicting no change gives 0.44. That supports a large change's direction, and not its size. The other quantities are unchecked. No measured shift was compared for Hg.", "limits": "There is no silicon channel, gate metal or fixed charge, and the layer was put at the interface by hand. The potentials have no explicit long-range electrostatics. PET-MAD's energies favour large dipoles more than r²SCAN's do, so it probably exaggerates differences between layers. The slab's free faces can set its gap. The melt's height is fixed by an assumed volume for each oxide, which the added thickness mostly repeats.", "note": "This is one small glass. Its step scatters from glass to glass by 0.6 to 1.2 V, depending on the layer, so only the mean of many is a prediction. A state's shares are as the DFT code divides it among the atoms, and another division would give other shares.", "zero_of_the_shifts": "The blank only adds HfO₂ to HfO₂, which should shift nothing, yet its vacuum step lies 0.26 ± 0.05 V from that of the stack with no layer, for an unknown cause. So the zero of these shifts is unsure by about that much, and those from the blank were mostly more negative than the measured ones.", "r2SCAN": {"vacuum_step_hafnia_less_silica_eV": -1.935, "slab_gap_eV": 1.34, "highest_filled_state_shares": {"O": 0.76, "Si": 0.03, "Hf": 0.01, "Hg": 0.2}, "lowest_empty_state_shares": {"O": 0.48, "Si": 0.0, "Hf": 0.05, "Hg": 0.47}, "threshold_shift_V": 0.365, "largest_force_left_eV_per_angstrom": 0.316, "dopants": {"Hg": {"effective_coordination_number": 2.6, "oxygen_bond_angstrom": 2.083, "share_of_its_oxygens_on_Si": 0.47, "share_of_its_oxygens_on_Hf": 0.58}}, "Si_O_Si_bridges": 42, "oxygens_on_one_Si": 12, "O_O_bonds": 0}, "structure_from_the_learned_potentials": {"cell_angstrom": [10.5, 10.5, 29.0], "elements": "O Si Si O O Si Si O O Si O O O O O O Si Si O O O O O Si O O O O O Si O O Si Si Si O O O O O Si O Si O O Si O Si O O O O O O Si Si Si O Si O Si O O O O O Si Si Si O O O O O O O Hf O O Hf Hf O Hf O Hf O O Hf O O O Hf O O Hf O Hf O O Hf O O O O Hf O O O Hf Hf O O O Hf O Hf O Hf O O O Hf O Hf O Hf O O O Hf O O Hf O O Hf O Hf O O O Hf O O O Hg Hg Hg O O Hg O Hg O O Hg Hg O O Hg", "tags": "0111011010010010000011001111000001011000110100110100011000110100110110001221211212112121121222211112112222122112222121112112211212111221221121221111111111111111", "positions_angstrom": [[3.617, 1.126, 7.379], [0.707, 9.375, 10.435], [8.385, 1.137, 12.12], [8.756, 1.306, 10.51], [2.63, 7.328, 5.552], [6.943, 5.847, 11.727], [3.183, 1.721, 11.538], [6.095, 4.151, 5.789], [6.661, 6.659, 13.065], [1.507, 3.139, 6.175], [9.418, 0.23, 6.006], [1.961, 8.463, 9.9], [2.141, 4.634, 5.936], [0.182, 6.115, 5.998], [6.202, 2.744, 10.05], [10.441, 2.784, 5.843], [6.279, 2.517, 5.98], [1.749, 6.162, 6.328], [7.219, 9.412, 6.858], [8.988, 1.961, 7.929], [2.825, 8.28, 13.081], [0.916, 9.846, 11.955], [2.459, 2.173, 5.278], [8.832, 9.543, 6.959], [6.847, 1.652, 12.298], [4.604, 8.534, 11.087], [9.99, 8.225, 10.407], [5.168, 9.378, 13.578], [9.32, 8.074, 6.563], [2.61, 7.685, 8.648], [4.846, 8.746, 6.319], [6.202, 2.205, 7.578], [6.778, 5.261, 6.78], [9.428, 5.933, 14.84], [9.443, 6.507, 6.934], [0.523, 0.365, 9.687], [8.561, 10.158, 12.665], [1.699, 2.822, 7.77], [9.465, 6.393, 8.566], [7.808, 2.2, 5.528], [9.422, 2.984, 14.394], [5.856, 6.25, 10.576], [3.26, 8.761, 6.096], [0.492, 5.796, 10.717], [5.09, 1.649, 5.263], [9.194, 1.832, 6.304], [2.99, 1.695, 9.909], [4.019, 9.227, 12.474], [9.324, 9.931, 8.457], [8.392, 6.14, 11.01], [3.969, 6.852, 8.962], [2.619, 8.9, 7.573], [6.53, 4.688, 8.28], [0.518, 2.82, 14.904], [6.027, 2.873, 11.641], [3.077, 2.262, 8.406], [6.088, 8.315, 7.225], [6.265, 6.781, 6.735], [9.706, 6.614, 10.176], [3.486, 0.23, 12.068], [3.602, 1.123, 5.748], [4.447, 2.697, 11.954], [8.343, 5.433, 6.435], [1.749, 6.509, 7.936], [6.623, 7.736, 18.005], [9.208, 4.545, 13.97], [5.746, 3.326, 8.657], [9.528, 0.879, 9.153], [5.112, 7.511, 9.949], [5.972, 8.356, 8.858], [3.092, 10.142, 5.245], [4.138, 3.494, 8.506], [1.328, 0.96, 18.078], [0.309, 7.957, 21.731], [0.357, 9.708, 23.686], [10.106, 3.996, 17.454], [1.723, 9.706, 22.211], [1.251, 8.11, 17.942], [2.871, 10.025, 16.07], [6.972, 2.7, 22.23], [0.02, 7.948, 19.53], [5.561, 0.954, 21.741], [8.445, 2.648, 17.653], [6.79, 2.717, 20.235], [9.564, 4.451, 23.322], [7.22, 4.378, 18.099], [8.416, 9.704, 23.751], [0.259, 4.428, 19.52], [0.465, 5.807, 15.331], [8.083, 4.45, 21.943], [4.536, 5.966, 19.346], [6.972, 6.201, 22.229], [3.159, 9.704, 23.746], [8.418, 6.204, 23.751], [1.723, 2.706, 22.208], [6.499, 9.75, 19.852], [5.492, 7.759, 19.603], [8.474, 2.566, 15.632], [8.366, 5.979, 16.044], [6.975, 9.702, 22.225], [1.472, 9.696, 20.042], [3.839, 0.68, 18.769], [5.602, 2.7, 23.702], [5.556, 4.449, 21.743], [1.722, 6.206, 22.211], [2.838, 7.957, 21.927], [9.123, 8.135, 17.94], [8.086, 7.952, 21.938], [9.562, 7.953, 23.321], [5.877, 4.476, 19.618], [9.477, 2.721, 19.548], [5.558, 7.945, 21.742], [8.417, 2.7, 23.755], [9.564, 0.953, 23.32], [5.603, 6.198, 23.702], [1.324, 4.279, 16.295], [0.306, 4.455, 21.73], [5.616, 1.186, 19.56], [4.528, 3.052, 19.156], [1.905, 4.379, 18.292], [0.359, 2.706, 23.687], [2.753, 2.45, 18.458], [6.799, 1.314, 18.022], [4.305, 4.454, 23.323], [5.601, 9.702, 23.692], [2.453, 9.716, 18.147], [1.368, 6.244, 20.14], [2.84, 0.954, 21.925], [9.245, 0.751, 17.842], [4.305, 7.953, 23.323], [6.915, 6.23, 20.139], [9.379, 9.685, 19.894], [10.438, 0.877, 19.589], [2.836, 4.458, 21.927], [0.358, 6.204, 23.688], [7.845, 9.738, 18.036], [0.311, 0.96, 21.729], [4.306, 0.953, 23.322], [9.52, 6.045, 19.319], [1.514, 2.642, 20.11], [8.089, 0.952, 21.935], [8.071, 6.355, 17.92], [3.16, 2.705, 23.738], [3.16, 6.207, 23.743], [2.728, 2.781, 16.489], [2.84, 6.496, 18.071], [1.742, 1.067, 15.223], [5.06, 9.974, 15.832], [2.999, 5.57, 16.001], [3.99, 8.557, 18.625], [3.0, 6.964, 14.573], [9.31, 2.14, 13.012], [5.308, 2.374, 15.212], [1.87, 2.389, 12.221], [9.278, 7.302, 14.008], [1.06, 4.06, 11.483], [0.104, 8.49, 13.155], [7.041, 9.739, 16.261], [6.674, 4.277, 12.078], [7.274, 8.618, 13.039]]}, "structure_after_r2SCAN": {"cell_angstrom": [10.5, 10.5, 29.0], "elements": "O Si Si O O Si Si O O Si O O O O O O Si Si O O O O O Si O O O O O Si O O Si Si Si O O O O O Si O Si O O Si O Si O O O O O O Si Si Si O Si O Si O O O O O Si Si Si O O O O O O O Hf O O Hf Hf O Hf O Hf O O Hf O O O Hf O O Hf O Hf O O Hf O O O O Hf O O O Hf Hf O O O Hf O Hf O Hf O O O Hf O Hf O Hf O O O Hf O O Hf O O Hf O Hf O O O Hf O O O Hg Hg Hg O O Hg O Hg O O Hg Hg O O Hg", "tags": "0111011010010010000011001111000001011000110100110100011000110100110110001221211212112121121222211112112222122112222121112112211212111221221121221111111111111111", "positions_angstrom": [[3.617, 1.126, 7.379], [0.731, 9.42, 10.387], [8.499, 1.14, 12.082], [8.788, 1.304, 10.477], [2.63, 7.328, 5.552], [6.974, 5.882, 11.707], [3.264, 1.786, 11.516], [6.095, 4.151, 5.789], [6.739, 6.711, 13.061], [1.507, 3.139, 6.175], [9.418, 0.23, 6.006], [1.969, 8.466, 9.902], [2.141, 4.634, 5.936], [0.182, 6.115, 5.998], [6.235, 2.766, 10.057], [10.441, 2.784, 5.843], [6.279, 2.517, 5.98], [1.749, 6.162, 6.328], [7.219, 9.412, 6.858], [8.988, 1.961, 7.929], [2.966, 8.388, 13.103], [0.976, 9.925, 11.9], [2.459, 2.173, 5.278], [8.832, 9.543, 6.959], [7.008, 1.745, 12.345], [4.613, 8.611, 11.03], [9.992, 8.284, 10.393], [5.361, 9.494, 13.428], [9.32, 8.074, 6.563], [2.61, 7.685, 8.648], [4.846, 8.746, 6.319], [6.202, 2.205, 7.578], [6.778, 5.261, 6.78], [9.866, 5.813, 14.692], [9.443, 6.507, 6.934], [0.563, 0.399, 9.619], [8.648, 10.17, 12.652], [1.699, 2.822, 7.77], [9.465, 6.393, 8.566], [7.808, 2.2, 5.528], [9.83, 2.866, 14.261], [5.837, 6.287, 10.617], [3.26, 8.761, 6.096], [0.522, 5.899, 10.723], [5.09, 1.649, 5.263], [9.194, 1.832, 6.304], [3.06, 1.673, 9.906], [4.132, 9.324, 12.427], [9.324, 9.931, 8.457], [8.406, 6.182, 10.984], [3.969, 6.852, 8.962], [2.619, 8.9, 7.573], [6.53, 4.688, 8.28], [0.944, 2.658, 14.77], [6.122, 2.898, 11.647], [3.077, 2.262, 8.406], [6.088, 8.315, 7.225], [6.265, 6.781, 6.735], [9.72, 6.672, 10.152], [3.508, 0.312, 12.132], [3.602, 1.123, 5.748], [4.55, 2.7, 11.99], [8.343, 5.433, 6.435], [1.749, 6.509, 7.936], [7.181, 7.707, 17.8], [9.699, 4.427, 13.821], [5.746, 3.326, 8.657], [9.548, 0.886, 9.116], [5.107, 7.53, 9.936], [5.972, 8.356, 8.858], [3.092, 10.142, 5.245], [4.138, 3.494, 8.506], [1.802, 0.936, 17.83], [0.889, 7.927, 21.488], [0.938, 9.678, 23.443], [10.63, 3.96, 17.227], [2.304, 9.676, 21.968], [1.84, 8.044, 17.708], [3.42, 10.026, 15.886], [7.552, 2.67, 21.987], [0.619, 7.869, 19.297], [6.141, 0.924, 21.498], [8.968, 2.721, 17.538], [7.366, 2.648, 19.936], [10.144, 4.421, 23.079], [7.683, 4.353, 17.895], [8.996, 9.674, 23.508], [0.861, 4.419, 19.298], [0.922, 5.73, 15.187], [8.664, 4.42, 21.7], [5.059, 5.951, 19.076], [7.552, 6.171, 21.986], [3.739, 9.674, 23.502], [8.998, 6.174, 23.508], [2.303, 2.676, 21.965], [7.064, 9.78, 19.528], [6.008, 7.724, 19.369], [8.908, 2.524, 15.528], [8.828, 5.815, 15.909], [7.556, 9.672, 21.982], [2.02, 9.676, 19.792], [4.34, 0.644, 18.619], [6.182, 2.67, 23.459], [6.137, 4.419, 21.5], [2.302, 6.176, 21.968], [3.418, 7.927, 21.684], [9.704, 8.037, 17.666], [8.667, 7.922, 21.695], [10.142, 7.923, 23.078], [6.357, 4.448, 19.419], [10.073, 2.726, 19.365], [6.138, 7.915, 21.5], [8.997, 2.67, 23.512], [10.144, 0.923, 23.077], [6.183, 6.168, 23.459], [1.809, 4.175, 15.987], [0.887, 4.425, 21.487], [6.133, 1.147, 19.354], [5.0, 3.016, 19.006], [2.452, 4.27, 17.952], [0.94, 2.676, 23.444], [3.236, 2.379, 18.289], [7.05, 1.52, 17.544], [4.885, 4.424, 23.08], [6.182, 9.672, 23.449], [2.996, 9.661, 17.92], [1.963, 6.187, 19.867], [3.421, 0.924, 21.682], [9.552, 0.773, 17.791], [4.886, 7.923, 23.08], [7.451, 6.19, 19.881], [9.938, 9.574, 19.646], [10.938, 0.817, 19.392], [3.417, 4.428, 21.684], [0.938, 6.174, 23.445], [8.42, 9.56, 17.81], [0.892, 0.93, 21.486], [4.887, 0.923, 23.079], [10.078, 5.993, 19.127], [2.089, 2.635, 19.892], [8.669, 0.922, 21.692], [8.6, 6.287, 17.769], [3.74, 2.675, 23.495], [3.74, 6.177, 23.5], [3.491, 2.641, 16.18], [3.442, 6.416, 17.66], [2.17, 0.89, 14.918], [5.619, 9.824, 15.579], [3.504, 5.384, 15.64], [4.56, 8.533, 18.342], [3.362, 6.893, 14.335], [9.575, 2.04, 12.912], [5.564, 2.269, 16.284], [1.963, 2.508, 12.153], [9.608, 7.124, 13.834], [1.15, 4.151, 11.376], [0.29, 8.487, 13.074], [7.586, 9.7, 16.053], [6.716, 4.326, 12.094], [7.518, 8.552, 12.869]]}, "run_times": ["melt and quench of 2 cells with the learned potential PET-MAD, 64 runs (160 atoms): 2,447 to 7,797 s each on 4 vCPUs (AMD EPYC, Intel Xeon).", "r²SCAN relaxation, 121 runs (160 atoms): 114 to 1,939 s each on 16 vCPUs (AMD EPYC, Intel Xeon).", "HSE06 single point, 3 runs (160 atoms): 553 to 1,151 s each on 16 vCPUs (AMD EPYC, Intel Xeon)."]}